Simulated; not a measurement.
{"formula": "MgMnRu2C", "space_group": "P4/mmm", "property": "optical response and colour of a metal", "method": {"name": "r²SCAN", "program": "dft", "known_error": "In our tests on 21 metals, its reflectance near 633 nm missed the measured one by 4 percentage points in the median, but by 19 to 28 in copper, TiN and AuAl₂, and in an earlier test by 38 in VN."}, "notes": ["The spectrum is that of independent particles, without local fields or spin–orbit coupling. The free electrons' damping isn't calculated, but taken as 0.1 eV. The transitions between bands are smeared by 0.1 eV, and their lifetimes, which would smooth peaks and dips, are left out.", "A reflectance is a flat surface's at normal incidence, and the colour is that of its mirror reflection in daylight. They and ε are means over polarisations. The film is free-standing and has that mean ε, and the sunlight is AM1.5G. The sphere is far smaller than the wavelength, and a value for a range is a mean over photon energy.", "These are the figures of the magnetic order that is given, and can change much with that order. The plasma energy and colour can be far off if the moments are false. Its magnetic order, with its orbitals, has less symmetry than the structure, and so adds to any difference between polarisations. Domains, or warmth, would average that part out.", "The lowest plasmon is taken as the first energy at which ε₁ rises through zero with an ε₂ under 2, or under 5 if that zero is sharp. The strongest peak of energy loss can lie far higher. Over 8 eV ε₁ often grazes zero, so the plasmon can be many eV wide, and another zero could have counted. Its energy hasn't been tested against measurement.", "The remaining notes are on the crystal's structure and ground state.", "r²SCAN can give a metal moments that are too large, or that the real one lacks, and can choose the wrong order."], "caution": "The crystal's structure or ground state is in some doubt; see the notes after the results.", "values": {"unscreened_plasma_energy_of_free_electrons_eV": 3.13, "polarisation_of_plasmon_and_onset": "along c", "lowest_plasmon_eV": 15.95, "interband_onset_eV": null, "reflectance_percent": {"450 nm": 50, "550 nm": 48, "633 nm": 50, "650 nm": 51}, "permittivity_at_633_nm": {"ε1": 2.8, "ε2": 17}, "interband_ε2": {"0.5 eV": 67, "0.75 eV": 47, "1 eV": 28, "1.25 eV": 27, "1.5 eV": 24, "2 eV": 17, "3 eV": 16, "5 eV": 7.5}, "colour_CIELAB": {"L*": 75, "a*": 2, "b*": -1, "C*": 2}, "sunlight_absorbed_by_an_opaque_piece_percent": 44, "daylight_through_a_10_nm_film_percent": 27, "width_of_hyperbolic_range_eV": null, "absorption_of_a_small_sphere_in_water_um2_per_um3": {"400 to 700 nm": 14, "700 to 1350 nm": 5.3}, "mean_interband_ε2_from_800_to_2500_nm": 36}, "structure": {"cell": {"a": 4.071, "c": 3.914}, "sites": [["Mg", "1a", 0, 0, 0], ["Mn", "1c", 0.5, 0.5, 0], ["Ru", "2e", 0, 0.5, 0.5], ["C", "1d", 0.5, 0.5, 0.5]], "relaxed_in": "r²SCAN", "starting_structure": "a calculated one from the Alexandria database"}, "ground_state": {"method": "r²SCAN", "program": "dft", "energy_above_hull_meV_per_atom": 42, "magnetic_order": "antiferromagnetic"}, "notes_on_the_results": {"notes": ["The free electrons' plasma energy is 3.13 eV (3.0 across c and 3.4 along c). The plasmon is given for light polarised along c, where the crystal conducts best. That polarisation's ε₁ first rises through zero at 5.09 eV, but with an ε₂ of 5.3 that is too damped to count as a plasmon. The lowest zero that is sharp, or has little loss, is the plasmon at 15.95 eV.", "For light polarised along c, the ε₂ of the transitions between bands is already over 1 at 0.3 eV, the lowest energy that is looked at, so no onset is given. A clear window, in which it stays under 1 just above the plasmon, is looked for only where the plasmon lies under 5 eV.", "At 633 nm, by axis, ε is 6.2 + 18i across c and −3.9 + 14i along c. Depending on the polarisation, the reflectance runs from 46 to 54%, a contrast of 8 points.", "The absorption of a small sphere of it in water has no strong, clear peak between 0.5 and 5 eV, but rises to 62 μm² per μm³ by 5 eV. The sphere's plasmon needs ε₁ near −3.5 and a small ε₂.", "From 5.10 eV to 7.58 eV, ε₁ is negative for one polarisation and positive for another, and that is the widest of several such stretches. But to count as hyperbolic it has to be larger in size than ε₂ in both, and no such range is 0.05 eV wide. Within that stretch it comes nearest at 5.36 eV, where ε is −0.63 + 8.1i across c and 0.91 + 6.0i along c.", "The order of its spins splits polarisations that the structure makes alike, so its contrast between polarisations and any hyperbolic range may owe something to that order, and aren't given as values.", "The remaining notes are on the crystal's structure and ground state.", "In its magnetic order, a distortion strains the crystal by up to 0.3%, which is averaged out in the structure that is given."]}, "run_times": {"this_property": ["r²SCAN single point with independent-particle optics (10 atoms, 700 k-points, 350-point k-mesh for the optics, 134 bands, k·p interpolation between the k-points, spin-polarised): 74 s on 16 vCPUs (AMD EPYC)."]}}